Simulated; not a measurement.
{"fragment": "Co(PF3)2", "formula": "CoP2F6", "face": "CoSi₂(111)", "about": "Part of a network of reactions for the thermal atomic layer deposition of CoSi2 on itself. The slab was cut from the crystal at rev-vdW-DF2's lattice (a = 5.349 Å), and is 10.7 Å thick, with its lowest 50% of atoms held and Si outermost. In rev-vdW-DF2 it had the lowest surface energy of 18 endings of 9 low-index faces that aren't polar, each in its smallest cell, at chemical potentials midway between those of the film's equilibria with its two neighbouring solids. In rev-vdW-DF2's tests of this slab with Cl, CO and an adatom, a finer k-mesh than the energies' moved an energy of adsorption by up to 0.02 eV (1.6%), a wider cell (where the site was the same) by 0.01 eV (1.2%), and more held layers by 0.09 eV (7.5%), where the percentages are of those energies' mean size.", "method": "Plane-wave PAW DFT. rev-vdW-DF2 made the structures and vibrations, from starts that learned potentials proposed, and r²SCAN+rVV10, optB88-vdW and RPBE are single points on those structures. optB88-vdW is close kin to rev-vdW-DF2, so their agreement shows little, and RPBE has no dispersion, so it binds large fragments too weakly. A star marks what is adsorbed. Each fragment is alone in its cell on a clean face, where a film that grows is crowded and rough. Energies are electronic, with no zero-point energy unless they say so. The slab is Co36Si72, with its lowest 54 atoms held, in a cell of 1.12 nm² by 27.5 Å, with a dipole correction. Its k-mesh is 2×2 shifted for structures and 3×3 shifted for energies, which are extrapolated from a Gaussian smearing of 0.2 eV. Each energy had a search for lower electronic states. rev-vdW-DF2's also tested for a magnet, and the other methods have spin only where it found one. Free molecules and solids were relaxed in rev-vdW-DF2 too, in cells and meshes of their own, and each method has one cutoff for them and the slab. Atoms count as bonded within 1.22 times the sum of their covalent radii plus 0.1 Å, and hollows of different stacking aren't told apart. Wavenumbers are with the slab held still, so by the reduced mass the stretch of a bond to one of its atoms is too low, by up to about half where that atom is much the lighter.", "search": "The learned potential PET-MAD relaxed 112 starts, which were made by docking it at random sites. It then tried 96 changes to the lowest. Another learned potential relaxed 144 more starts. DFT relaxed 5 of the proposed structures.", "known_errors": ["Against 9 binding energies of H, O and small molecules on Ru, Rh and Ir, derived from measurements, the mean absolute error was 0.33 eV (29% of the mean size) in rev-vdW-DF2, 0.49 (43%) in r²SCAN+rVV10, 0.33 (29%) in optB88-vdW and 0.29 (25%) in RPBE. In rev-vdW-DF2, all of them were too strong. RPBE's error is mostly that of NH₃ and two alkanes, which it binds too weakly or not at all. In rev-vdW-DF2, 7 differences between them of over 0.2 eV (0.61 on average) were 25% off, and 100% had the right sign. So rev-vdW-DF2 missed our pass mark (0.2 eV and 25%, with differences under 50% off and 85% right in sign). Trends between faces are barely tested. No measured case had a halogen, a precursor or a large ligand, or was on Mo or a compound.", "In all 26 whole reactions that were checked against tabulated enthalpies (of metal halides, carbonyls and RuO₄), all four methods put the way from the gaseous precursor to the film too far uphill, by a mean 1.6 to 1.9 eV a molecule (47% to 57% of the mean size). Their spread doesn't show this error, and how it's shared among the steps is unknown.", "A random 75 early fragments were searched again, about three times as hard and from another seed. In rev-vdW-DF2 that found a state over 0.1 eV lower (3% of a mean formation energy) in 6 of them, by at most 0.8 eV. The larger ones among them had had about 50 to 65 starts on PET-MAD, where later ones have 112."], "first_starts_that_became_something_else_on_PET-MAD": {"Co(PF2)(PF3)* + F*": 28, "Co(PF2)2* + 2 F*": 4, "Co(PF)(PF3)* + 2 F*": 3, "Co(PF)F(PF3)* + F*": 2, "others": 4}, "formation_energy_eV": {"reaction": "Co(solid) + 6 HF(g) + 2 PH3(g) → Co(PF3)2* + 6 H2(g)", "rev-vdW-DF2": -5.32, "r²SCAN+rVV10": -5.84, "optB88-vdW": -5.53, "RPBE": -3.5, "range": "2.34 eV, 46% of their mean size (0.52 eV without RPBE)", "signs": "agree"}, "in_rev-vdW-DF2": {"bonded": "Co to 2 Co and 4 Si", "bonds_to_the_slab_Å": {"Co1–Si(s)": [2.34, 2.5, 2.56, 2.59], "Co1–Co(s)": [2.67, 2.73]}, "own_bonds_Å": {"Co1–P3": 2.08, "F2–P3": 1.58, "P3–F4": 1.58, "P3–F5": 1.58, "Co1–P7": 2.09, "F6–P7": 1.58, "P7–F8": 1.58, "P7–F9": 1.58}, "bader_charge_e": -0.17, "bader_charges_e": {"Co1": -0.06, "F2": -0.8, "P3": 2.33, "F4": -0.81, "F5": -0.79, "F6": -0.79, "P7": 2.34, "F8": -0.79, "F9": -0.81}, "work_function_eV": {"clean": 5.15, "with_it": 5.28}, "d_band_centre_of_the_bonded_atoms_when_clean_eV": -1.26, "largest_move_of_a_slab_atom_Å": 0.11, "wavenumbers_cm-1": "28 38 48 59 62 95 112 127 144 185 195 220 256 290 325 346 360 367 379 491 502 783 803 817 818 832 846", "structure_Å": "Co1 0.00 0.00 1.08; F2 2.43 -0.52 2.99; P3 1.06 -1.12 2.48; F4 1.53 -2.62 2.38; F5 0.36 -1.28 3.90; F6 -1.89 0.60 3.52; P7 -0.76 1.20 2.60; F8 0.27 1.59 3.74; F9 -1.38 2.65 2.45; Si(s) -0.14 -0.04 -1.51; Co(s) 1.71 -1.09 -0.66; Co(s) -0.13 2.10 -0.68; Si(s) -0.19 -2.25 0.00; Si(s) -2.07 1.04 -0.03; Si(s) 1.80 1.11 0.09"}, "run_times": ["a search for a fragment's poses with the learned potential PET-MAD (117 atoms): 1,988 s on 16 vCPUs (Intel Xeon).", "relaxations with a learned potential, and not DFT (117 atoms): 21 s on one shared H100.", "rev-vdW-DF2 relaxation of a slab, 6 runs (108 to 117 atoms): 32 to 634 s each on 16 vCPUs (AMD EPYC, Intel Xeon).", "rev-vdW-DF2 single point on a slab, with a search for lower electronic states, 3 runs (108 to 117 atoms): 19 to 659 s each on 16 vCPUs (AMD EPYC, Intel Xeon).", "r²SCAN+rVV10 single point on a slab, with a search for lower electronic states, 2 runs (108 to 117 atoms): 115 to 180 s each on 16 vCPUs (AMD EPYC).", "optB88-vdW single point on a slab, with a search for lower electronic states, 2 runs (108 to 117 atoms): 45 to 48 s each on 16 vCPUs (AMD EPYC).", "RPBE single point on a slab, with a search for lower electronic states, 2 runs (108 to 117 atoms): 34 to 43 s each on 16 vCPUs (AMD EPYC).", "rev-vdW-DF2 force constants of an adsorbate by finite differences in the DFT code, 2 runs (117 atoms): 393 to 529 s each on 16 vCPUs (AMD EPYC)."]}